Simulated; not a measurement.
{"formula": "Sr3WO6", "space_group": "C2/m", "property": "quasiparticle band gap", "method": {"name": "G₀W₀ from r²SCAN, without phonons or spin–orbit coupling, but for the values that name the coupling", "program": "dft", "known_error": "In our tests on 47 oxides of early transition metals, G₀W₀ from r²SCAN was nearly always too wide: by 0.3 eV on average against ten band gaps, and by 1.2 against 37 edges of absorption. With Ti, V or Cr that is probably partly because our basis is incomplete."}, "notes": ["For the gap with spin–orbit coupling, each band edge is moved as the coupling moves it in r²SCAN.", "Excitons absorb light below this gap: by some tens of meV in a covalent semiconductor, by up to several tenths of an eV in an oxide, and by 1 to 4 eV where molecular ions or separate groups, such as NO₂⁻ or VO₄³⁻, hold them.", "The DFT code gives the quasiparticle levels, and our own scripts extrapolate them in plane waves and k-points and interpolate them onto a denser mesh of k-points.", "Coordinates of k are in the reciprocal axes of the conventional cell."], "values": {"band_gap_eV": 4.97, "gap_type": "indirect", "valence_top_at": "zone-boundary point k = (0, 0, 0.5)", "conduction_bottom_at": "zone-boundary point k = (1, 0, 0)", "least_direct_gap_eV": 5.18, "least_direct_gap_at": "zone-boundary point k = (1, 0, 0)", "numerical_error_eV": 0.08, "quasiparticle_weight_at_valence_top": 0.75, "quasiparticle_weight_at_conduction_bottom": 0.81, "gap_between_the_same_states_in_r²SCAN_eV": 3.39, "gap_between_the_same_states_with_bare_exchange_eV": 13.5, "band_gap_with_spin_orbit_eV": 4.94, "least_direct_gap_with_spin_orbit_eV": 5.15}, "structure": {"cell": {"a": 10.099, "b": 5.902, "c": 5.984, "beta": 123.55}, "sites": [["Sr", "2a", 0, 0, 0], ["Sr", "4i", 0.2445, 0, 0.7233], ["W", "2d", 0, 0.5, 0.5], ["O", "4i", 0.2878, 0, 0.1789], ["O", "8j", 0.0637, 0.2712, 0.3479]], "relaxed_in": "r²SCAN", "starting_structure": "a calculated one from the Alexandria database"}, "ground_state": {"method": "r²SCAN", "program": "dft", "energy_above_hull_meV_per_atom": 25, "band_gap_eV": 3.39, "band_gap_with_spin_orbit_eV": 3.36, "magnetic_order": "none"}, "notes_on_the_results": {"notes": ["On 48 k-points, with the screening and the empty bands cut off at 100 eV, G₀W₀'s gap is an unconverged 4.71 eV. Extrapolating the mesh, from 16 and 48 points, changes that by 0.00 eV. Extrapolating the basis, by runs with harder PAW files and cutoffs of up to 260 eV on a coarser mesh, and by a remainder that is fitted to higher cutoffs in small cells, changes it by +0.25 eV. The numerical error is about ±0.08 eV, mostly from the basis.", "The remaining notes are on the crystal's structure and ground state.", "The crystal lies 25 meV per atom above another structure of this formula, one from the Materials Project in space group P1."]}, "run_times": {"this_property": ["G₀W₀@r²SCAN quasiparticle energies with their ground state, 4 runs (10 atoms): from 6 s (6 k-points, 377 bands, 100 eV screening cutoff) to 17 s (6 k-points, 410 bands, 105 eV screening cutoff) on 4 vCPUs (AMD EPYC), summing to 45 s.", "G₀W₀@r²SCAN quasiparticle energies with their ground state, 2 runs (10 atoms): 16 s (48 k-points, 377 bands, 100 eV screening cutoff) and 21 s (6 k-points, 1,462 bands, 260 eV screening cutoff) on 16 vCPUs (AMD EPYC).", "r²SCAN single point with band energies (10 atoms, 4×4×4 k-mesh, bands at 17 k-points): 4 s on 4 vCPUs (AMD EPYC).", "r²SCAN+SOC single point with band energies (10 atoms, 4×4×4 k-mesh, with a search for the band edges over many further k-points): 10 s on 16 vCPUs (AMD EPYC).", "Together these used 16 vCPU-minutes."]}}